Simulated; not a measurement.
{"material": "amorphous Zr₀.₈Ta₀.₂O₂.₁ on monolayer WSe₂", "family": "amorphous insulators on monolayer channels", "design": {"channel": "WSe2", "host": "Zr", "guest": "Ta", "share": 0.2, "nitrogen": 0}, "what": "one cell of amorphous Zr₀.₈Ta₀.₂O₂.₁", "formula": "Ta6Zr24O63", "method": "Quenched from the melt with the learned potential PET-MAD, which also gave the vibrations, and relaxed with its cell in r²SCAN (our DFT code). The gap with vibrations is from one snapshot, so its difference from the gap at rest is noisy. A gap is at Γ. It passes over one filled level for every 20 anions, and up to as many empty ones that are spread over fewer than ten atoms. The optical permittivity is from r²SCAN in VASP.", "check_against_measurements": {"summary": "This method failed its check, against 20 barriers for holes by photoemission on MoS₂ and WS₂ of one or more layers. A change of insulator was 1.31 eV off (root mean square), where 0.5 was allowed and predicting no change gives 1.28. The values were 1.0 eV off, and the worst, one each of TiO₂ and ZnO, 2.5 eV. Three changes of channel on silica were 0.95 eV off, against 0.57. Six conduction edges by internal photoemission were from 0.4 eV too low to 1.4 eV too high. These figures are from before hydrogen was tethered to the anions in the melt. The channel's gap, which the barrier for electrons subtracts, is unchecked, as are the density, the permittivity and the bonds.", "properties": {}}, "caveats": ["By our own rule, a cell is partly crystallised if its cations' strongest Bragg peak is over half a perfect crystal's. Glassy ones have 0.15 to 0.4 of it, and some lie between.", "The hybrid's gaps of these glasses can miss those of real films by about 2 eV either way. Silica's is 9.9 eV against a measured 8.9 (Afanas'ev and Stesmans, 2000)."], "quench_ps": 14.1, "partly_crystallised": false, "density_g_cm3": 5.793, "optical_permittivity_zz": 4.397, "gap_ev": {"r2scan": 3.882, "hse06": 4.97, "dielectric_dependent_pbe0": 5.525, "dielectric_dependent_pbe0_with_vibrations": 5.203}, "cations": {"Ta": {"anions_around": 6.667, "median_bond_angstrom": 2.033}, "Zr": {"anions_around": 6.458, "median_bond_angstrom": 2.143}}, "largest_force_left_ev_angstrom": 0.055, "structure_from_learned_potential": {"lattice_angstrom": [[10.784, 0.0, 0.0], [0.0, 10.784, 0.0], [0.0, 0.0, 10.784]], "sites_fractional": [["O", 0.4962, 0.237, 0.3806], ["O", 0.1465, 0.4316, 0.4259], ["O", 0.8102, 0.8788, 0.9627], ["Zr", 0.6011, 0.5019, 0.8199], ["Zr", 0.3401, 0.3709, 0.4276], ["Zr", 0.3253, 0.3897, 0.749], ["O", 0.1998, 0.5008, 0.6667], ["O", 0.9812, 0.5893, 0.7676], ["Zr", 0.5474, 0.629, 0.5183], ["O", 0.472, 0.0713, 0.5839], ["O", 0.22, 0.4762, 0.9047], ["Zr", 0.0099, 0.2691, 0.1315], ["Zr", 0.9529, 0.5939, 0.1807], ["Zr", 0.8891, 0.1068, 0.6706], ["O", 0.4066, 0.2198, 0.0664], ["O", 0.7177, 0.8656, 0.3369], ["O", 0.4268, 0.5751, 0.1084], ["Zr", 0.131, 0.6015, 0.5218], ["O", 0.9784, 0.9517, 0.3419], ["O", 0.9214, 0.2424, 0.7915], ["Ta", 0.6415, 0.9821, 0.957], ["O", 0.9573, 0.4245, 0.253], ["O", 0.502, 0.6875, 0.3039], ["O", 0.9382, 0.1223, 0.0326], ["O", 0.9232, 0.6542, 0.0067], ["O", 0.4763, 0.6039, 0.7068], ["O", 0.1121, 0.8118, 0.8719], ["Ta", 0.3199, 0.618, 0.2626], ["O", 0.7298, 0.7046, 0.5278], ["O", 0.1754, 0.3053, 0.0873], ["O", 0.6173, 0.8009, 0.05], ["O", 0.2151, 0.7319, 0.6618], ["O", 0.3504, 0.5658, 0.4501], ["O", 0.2172, 0.9949, 0.3163], ["O", 0.6701, 0.1694, 0.0128], ["Zr", 0.6297, 0.3275, 0.5087], ["Zr", 0.8422, 0.604, 0.6451], ["Ta", 0.7535, 0.694, 0.9887], ["O", 0.7378, 0.6511, 0.8129], ["O", 0.4209, 0.9424, 0.0102], ["O", 0.9958, 0.9788, 0.5674], ["Zr", 0.4228, 0.7909, 0.7386], ["O", 0.2733, 0.224, 0.7919], ["Zr", 0.6149, 0.0303, 0.6793], ["Zr", 0.9912, 0.955, 0.9649], ["O", 0.9933, 0.2191, 0.5445], ["O", 0.365, 0.4287, 0.2536], ["O", 0.9513, 0.4971, 0.5291], ["O", 0.6404, 0.0081, 0.1356], ["O", 0.1925, 0.0185, 0.9883], ["O", 0.2297, 0.9939, 0.55], ["Zr", 0.574, 0.858, 0.2352], ["Ta", 0.8048, 0.2492, 0.9206], ["O", 0.5822, 0.8735, 0.8046], ["O", 0.7955, 0.3288, 0.4212], ["O", 0.4786, 0.8006, 0.5632], ["O", 0.5246, 0.0894, 0.8493], ["O", 0.6218, 0.3472, 0.1801], ["O", 0.9771, 0.7317, 0.5643], ["O", 0.7675, 0.9572, 0.5935], ["O", 0.0835, 0.842, 0.0925], ["Ta", 0.9674, 0.3519, 0.4239], ["O", 0.7589, 0.6248, 0.1757], ["O", 0.7583, 0.0664, 0.8283], ["Zr", 0.1177, 0.8442, 0.2717], ["O", 0.8826, 0.3629, 0.0281], ["O", 0.0181, 0.2092, 0.3096], ["O", 0.6765, 0.4868, 0.6251], ["O", 0.6401, 0.5512, 0.997], ["O", 0.327, 0.7171, 0.9013], ["O", 0.2502, 0.2074, 0.4357], ["Zr", 0.3213, 0.4174, 0.0531], ["O", 0.179, 0.567, 0.1651], ["Zr", 0.5939, 0.5246, 0.199], ["O", 0.0124, 0.0106, 0.7906], ["Zr", 0.1409, 0.9075, 0.6881], ["O", 0.3013, 0.7869, 0.1707], ["O", 0.6995, 0.3512, 0.8311], ["O", 0.4463, 0.4112, 0.8914], ["O", 0.2003, 0.7111, 0.3764], ["Zr", 0.5498, 0.1799, 0.1764], ["Zr", 0.3736, 0.0656, 0.4326], ["Zr", 0.8563, 0.8497, 0.4618], ["Zr", 0.0903, 0.0801, 0.4349], ["O", 0.966, 0.7157, 0.3098], ["Ta", 0.2684, 0.8502, 0.0041], ["O", 0.442, 0.3639, 0.595], ["O", 0.7073, 0.1913, 0.6155], ["O", 0.4754, 0.0098, 0.2878], ["O", 0.589, 0.4842, 0.3948], ["Zr", 0.1471, 0.6266, 0.8207], ["O", 0.3077, 0.9413, 0.7853], ["Zr", 0.3476, 0.1063, 0.9124]]}, "structure_after_r2scan": {"lattice_angstrom": [[10.454, -0.242, -0.201], [-0.242, 10.905, -0.131], [-0.201, -0.131, 10.781]], "sites_fractional": [["O", 0.4909, 0.2423, 0.3766], ["O", 0.1456, 0.4307, 0.4325], ["O", 0.8118, 0.8792, 0.9663], ["Zr", 0.6065, 0.4964, 0.8162], ["Zr", 0.344, 0.3751, 0.4214], ["Zr", 0.3142, 0.384, 0.7446], ["O", 0.1919, 0.5021, 0.6706], ["O", 0.9763, 0.5681, 0.7853], ["Zr", 0.5532, 0.628, 0.5204], ["O", 0.4765, 0.0777, 0.5745], ["O", 0.2383, 0.4766, 0.9083], ["Zr", 0.0138, 0.2711, 0.131], ["Zr", 0.9518, 0.5932, 0.1961], ["Zr", 0.8882, 0.1032, 0.668], ["O", 0.398, 0.2022, 0.0489], ["O", 0.7019, 0.8733, 0.3432], ["O", 0.423, 0.5785, 0.1166], ["Zr", 0.1414, 0.6061, 0.5198], ["O", 0.9746, 0.9436, 0.3292], ["O", 0.9323, 0.2384, 0.7922], ["Ta", 0.6426, 0.981, 0.9593], ["O", 0.9533, 0.4222, 0.2549], ["O", 0.506, 0.6909, 0.3175], ["O", 0.9463, 0.1221, 0.0279], ["O", 0.9252, 0.6581, 0.0227], ["O", 0.4778, 0.5992, 0.7068], ["O", 0.1145, 0.8057, 0.8712], ["Ta", 0.3188, 0.6268, 0.2706], ["O", 0.7387, 0.696, 0.5182], ["O", 0.1818, 0.3164, 0.0839], ["O", 0.6165, 0.7972, 0.0579], ["O", 0.2292, 0.7244, 0.6674], ["O", 0.347, 0.5693, 0.4568], ["O", 0.2125, 0.0051, 0.3061], ["O", 0.6669, 0.173, 0.0129], ["Zr", 0.627, 0.3151, 0.5212], ["Zr", 0.8527, 0.6069, 0.6519], ["Ta", 0.7548, 0.6981, 0.9922], ["O", 0.7425, 0.6546, 0.8152], ["O", 0.4374, 0.9513, 0.0104], ["O", 0.9859, 0.982, 0.5551], ["Zr", 0.4188, 0.7763, 0.7429], ["O", 0.2594, 0.2169, 0.7754], ["Zr", 0.6066, 0.0002, 0.672], ["Zr", 0.0004, 0.9575, 0.9592], ["O", 0.9889, 0.2206, 0.5409], ["O", 0.322, 0.4451, 0.2515], ["O", 0.9518, 0.5058, 0.5263], ["O", 0.6534, 0.0114, 0.1402], ["O", 0.2024, 0.0173, 0.9786], ["O", 0.2224, 0.9865, 0.539], ["Zr", 0.5559, 0.8667, 0.2244], ["Ta", 0.8056, 0.2441, 0.9108], ["O", 0.5823, 0.8658, 0.8187], ["O", 0.7833, 0.3309, 0.4205], ["O", 0.5047, 0.8105, 0.5834], ["O", 0.5305, 0.0827, 0.8355], ["O", 0.5523, 0.3633, 0.1548], ["O", 0.9948, 0.7439, 0.5925], ["O", 0.7664, 0.9411, 0.6013], ["O", 0.0972, 0.8529, 0.0928], ["Ta", 0.9641, 0.3524, 0.4267], ["O", 0.7583, 0.631, 0.1862], ["O", 0.763, 0.062, 0.8302], ["Zr", 0.1228, 0.8405, 0.2748], ["O", 0.884, 0.3587, 0.0261], ["O", 0.0092, 0.2117, 0.3079], ["O", 0.6813, 0.4883, 0.6238], ["O", 0.6382, 0.5531, 0.9948], ["O", 0.3326, 0.72, 0.9135], ["O", 0.2472, 0.212, 0.4394], ["Zr", 0.3515, 0.3982, 0.0519], ["O", 0.1513, 0.6212, 0.1884], ["Zr", 0.5903, 0.5363, 0.2082], ["O", 0.0173, 0.0005, 0.7821], ["Zr", 0.1302, 0.8938, 0.6731], ["O", 0.3279, 0.7997, 0.1774], ["O", 0.7031, 0.3455, 0.82], ["O", 0.4547, 0.3938, 0.8802], ["O", 0.2246, 0.7341, 0.3939], ["Zr", 0.5435, 0.1748, 0.1653], ["Zr", 0.3696, 0.0743, 0.4249], ["Zr", 0.8512, 0.8471, 0.4544], ["Zr", 0.0818, 0.082, 0.4274], ["O", 0.9722, 0.7107, 0.3393], ["Ta", 0.2743, 0.8543, 0.0083], ["O", 0.4391, 0.3646, 0.5976], ["O", 0.7105, 0.1759, 0.6096], ["O", 0.4708, 0.0242, 0.2757], ["O", 0.5686, 0.4781, 0.3959], ["Zr", 0.1518, 0.618, 0.8275], ["O", 0.3112, 0.9339, 0.7754], ["Zr", 0.3484, 0.0993, 0.8811]]}, "run_times": ["r²SCAN and HSE06 on the channel in our DFT code, 2 runs (3 to 12 atoms): 24 to 45 s each on 16 vCPUs (AMD EPYC, Intel Xeon).", "melt, quench and vibrations of the glass with PET-MAD, 6 runs (93 atoms): 1,764 to 1,951 s each on 4 vCPUs (AMD EPYC).", "r²SCAN relaxation of the glass in our DFT code, 6 runs (93 atoms): 109 to 373 s each on 16 vCPUs (AMD EPYC, Intel Xeon).", "levels of the glass in our DFT code, once with HSE06 and twice with dielectric-dependent PBE0, 6 runs (93 atoms): 173 to 375 s each on 16 vCPUs (AMD EPYC).", "melt and quench of the film with PET-MAD, 16 runs (136 atoms): 1,748 to 2,314 s each on 4 vCPUs (AMD EPYC).", "relaxation of the sheet on the film with PET-MAD and D3, 16 runs (172 atoms): 433 to 1,012 s each on 4 vCPUs (AMD EPYC).", "r²SCAN+rVV10 relaxation of the stack in our DFT code, 16 runs (172 atoms): 80 to 228 s each on 16 vCPUs (AMD EPYC, Intel Xeon)."]}